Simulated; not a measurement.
{"formula": "YPdIn5", "space_group": "P4/mmm", "property": "optical response and colour of a metal", "method": {"name": "r²SCAN", "program": "dft", "known_error": "In our tests on 21 metals, its reflectance near 633 nm missed the measured one by 4 percentage points in the median, but by 19 to 28 in copper, TiN and AuAl₂, and in an earlier test by 38 in VN."}, "notes": ["The spectrum is that of independent particles, without local fields or spin–orbit coupling. The free electrons' damping isn't calculated, but taken as 0.1 eV. The transitions between bands are smeared by 0.1 eV, and their lifetimes, which would smooth peaks and dips, are left out.", "A reflectance is a flat surface's at normal incidence, and the colour is that of its mirror reflection in daylight. They and ε are means over polarisations. The film is free-standing and has that mean ε, and the sunlight is AM1.5G. The sphere is far smaller than the wavelength, and a value for a range is a mean over photon energy.", "The lowest plasmon is taken as the first energy at which ε₁ rises through zero with an ε₂ under 2, or under 5 if that zero is sharp. The strongest peak of energy loss can lie far higher. Over 8 eV ε₁ often grazes zero, so the plasmon can be many eV wide, and another zero could have counted. Its energy hasn't been tested against measurement."], "structure": {"cell": {"a": 4.693, "c": 7.416}, "sites": [["Y", "1a", 0, 0, 0], ["Pd", "1b", 0, 0, 0.5], ["In", "1c", 0.5, 0.5, 0], ["In", "4i", 0, 0.5, 0.2968]], "relaxed_in": "r²SCAN", "starting_structure": "a calculated one from the Open Quantum Materials Database"}, "values": {"unscreened_plasma_energy_of_free_electrons_eV": 5.71, "least_unscreened_plasma_energy_over_polarisations_eV": 4.28, "polarisation_of_plasmon_and_onset": "across c", "lowest_plasmon_eV": 12.0, "interband_onset_eV": null, "reflectance_percent": {"450 nm": 60, "550 nm": 67, "633 nm": 66, "650 nm": 65}, "permittivity_at_633_nm": {"ε1": -10, "ε2": 30}, "interband_ε2": {"0.5 eV": 42, "0.75 eV": 32, "1 eV": 31, "1.25 eV": 30, "1.5 eV": 30, "2 eV": 28, "3 eV": 14, "5 eV": 5.5}, "plasmonic_quality_−ε1/ε2_at_633_nm": 0.35, "colour_CIELAB": {"L*": 85, "a*": -1, "b*": 4, "C*": 5}, "sunlight_absorbed_by_an_opaque_piece_percent": 33, "daylight_through_a_10_nm_film_percent": 18, "width_of_hyperbolic_range_eV": 0.0, "absorption_of_a_small_sphere_in_water_um2_per_um3": {"400 to 700 nm": 14, "700 to 1350 nm": 4.4}, "mean_interband_ε2_from_800_to_2500_nm": 32}, "ground_state": {"method": "r²SCAN", "program": "dft", "energy_above_hull_meV_per_atom": 9, "magnetic_order": "none"}, "notes_on_the_results": {"notes": ["The free electrons' plasma energy is 5.71 eV (6.3 across c and 4.3 along c). The plasmon is given for light polarised across c, where the crystal conducts best. With the transitions between bands, the lowest plasmon lies at 12.00 eV, where that polarisation's ε₁ rises through zero and ε₂, with the free electrons' part, is 0.44.", "For light polarised across c, the ε₂ of the transitions between bands is already over 1 at 0.3 eV, the lowest energy that is looked at, so no onset is given. A clear window, in which it stays under 1 just above the plasmon, is looked for only where the plasmon lies under 5 eV.", "At 633 nm, depending on the polarisation, it reflects 64% across c and 71% along c, a contrast of 7 points.", "The absorption of a small sphere of it in water has no strong, clear peak between 0.5 and 5 eV, but rises to 91 μm² per μm³ by 5 eV. The sphere's plasmon needs ε₁ near −3.5 and a small ε₂.", "From 0.74 eV to 1.72 eV, ε₁ is negative for one polarisation and positive for another. But to count as hyperbolic it has to be larger in size than ε₂ in both, and no such range is 0.05 eV wide. Within that stretch it comes nearest at 1.12 eV, where ε is −19 + 29i across c and 9.9 + 41i along c."]}, "run_times": {"this_property": ["r²SCAN single point with independent-particle optics (7 atoms, 384 k-points, 57 empty bands): 9.6 min on 4 vCPUs (AMD EPYC)."]}}